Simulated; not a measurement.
{"formula": "CuCrRhSe4", "space_group": "Imma", "property": "magnetocrystalline anisotropy and orbital moments", "method": {"name": "r²SCAN with spin–orbit coupling, in the projected form, by second variation, summed by tetrahedra, without the spins' canting", "program": "dft", "known_error": "On 20 ferromagnetic metals in our tests, given their measured structures and orders, it had the measured easy direction for 16 and the anisotropy constant within a factor of two for 10, but another order can reverse its sign. r²SCAN has no unique form for spins that can tilt. On 60 random magnets with small cells, in the DFT code but with smearing, older PAW data and coarser k-meshes, the spin–orbit part in its multicollinear form, which we trust less, differed from the projected form's by a median of 21%, and had the other sign for 6."}, "notes": ["The anisotropy field is 2K/M, the magnetic hardness is √(K/μ₀M²), and the bound on the energy product is for a coercivity as large as that field.", "The anisotropy is for 0 K, and includes the dipolar energy. We haven't tested the orbital moments against measurements.", "An element's sites are numbered as they come in the structure.", "The remaining notes are on the crystal's structure and ground state.", "Without a U, r²SCAN can turn an insulating sulfide or selenide with moments into a metal, as r²SCAN did GaV₄S₈ in our tests, though most such metals had no gap in HSE06 either.", "r²SCAN can give a metal moments that are too large, or that the real one lacks, and can choose the wrong order."], "structure": {"cell": {"a": 7.188, "b": 7.431, "c": 10.303}, "sites": [["Cu", "4e", 0, 0.25, 0.6294], ["Cr", "4c", 0.25, 0.25, 0.25], ["Rh", "4a", 0, 0, 0], ["Se", "8h", 0, 0.0143, 0.2424], ["Se", "8i", 0.2324, 0.25, 0.0059]], "relaxed_in": "r²SCAN", "starting_structure": "a calculated one from the Materials Project"}, "values": {"anisotropy_constant_MJ_per_m3": 0.14, "anisotropy_energy_meV_per_magnetic_atom": 0.12, "easy_axis": "c", "hard_axis": "b", "direction_is_clear_of_the_k_point_error": true, "anisotropy_field_T": 1.7, "magnetic_hardness_parameter": 2.01, "bound_on_the_energy_product_kJ_per_m3": 8, "spin_magnetisation_T": 0.21, "orbital_moments_μB": {"spins along c": {"Cu": 0.008, "Cr": -0.002, "Rh": 0.002, "Se1": 0.004, "Se2": 0.002}, "spins along a": {"Cu": 0.006, "Cr": -0.008, "Rh": 0.01, "Se1": 0.004, "Se2": 0.005}}}, "measured": ["Measured on CuCrRhSe4 (spinel, Fd-3m): saturation moment per atom 0.314 μB (4.5 K).", "Measured on CuCrRhSe4 (spinel, Fd-3m): saturation moment per atom 0.3 μB."], "ground_state": {"method": "r²SCAN", "program": "dft", "energy_above_hull_meV_per_atom": 7, "magnetic_order": "ferromagnetic"}, "notes_on_the_results": {"notes": ["Spin–orbit coupling is added to the collinear state by second variation. In r²SCAN the spin moments within atomic spheres are Cu −0.10, Cr 2.80, Rh −0.04, Se1 −0.10, Se2 −0.08 μB.", "The easiest direction is c. Spins along a cost 0.118 meV per magnetic atom more, and along b, the hardest, 0.341. The barrier between the first two is K = 0.138 MJ/m³, to within about 0.067 from the k-points and how they are summed.", "In meV per magnetic atom, the energy along a less that along c is made of +0.183 from spin–orbit coupling in second variation with smearing, −0.039 from removing the smearing and −0.026 from the dipolar fields between the atoms (without a sample's shape). Half the change in each element's spin–orbit energy is Cu +0.001, Cr −0.030, Rh +0.066, Se +0.144. That splits what two elements cause together equally between them, and would add up to the first part if second order were exact.", "Orbital moments are means over a site's atoms, projected on orthogonalised (Löwdin) atomic orbitals, in second variation, and positive where parallel to the atom's spin.", "The dipolar part is summed over the spin density of the run without spin–orbit coupling. It leaves out each atom's field on itself, taking an atom to be all the points that lie nearest to it.", "In its projected form, r²SCAN sees the spin density only along the direction that is being tested, so a tilt of the spins away from that direction has no exchange field. Symmetry lets the spins cant when they lie along some of these directions. The projected form leaves out the energy of that canting, which can exceed the whole anisotropy, and reverse its sign.", "The finest k-mesh has 4,860 points. The directions' energies are summed on it by tetrahedra, which have no smearing but converge more slowly with the k-mesh. The density, the spin and orbital moments and the elements' shares have a Gaussian smearing of 0.1 eV. The PAW data and the cutoff, of 528 eV, are the defaults of the DFT code."]}, "run_times": {"this_property": ["r²SCAN single point (14 atoms, 180 k-points, spin-polarised): 33 s on 8 vCPUs (Intel Xeon).", "NumPy and SciPy, dipolar sum over the spin density: 7 s on 8 vCPUs (Intel Xeon).", "r²SCAN single point with force-theorem magnetic anisotropy, continued from the converged state, 2 runs (14 atoms, 180 k-points, spin-polarised): 4.4 min (1,440-point k-mesh for the non-self-consistent bands) and 10 min (4,860-point k-mesh for the non-self-consistent bands) on 8 vCPUs (Intel Xeon).", "Together these used 2.1 vCPU-hours."]}}